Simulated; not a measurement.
{"formula": "CaCo3(CO3)4", "space_group": "P1", "property": "band gap", "method": {"name": "HSE06, without phonons or spin–orbit coupling", "program": "dft", "known_error": "In our tests on 44 magnetic insulators of 3d metals, HSE06 missed the measured gap, mostly an edge of absorption, by 0.7 eV on average, and was usually too wide."}, "notes": ["Whether the gap is direct is judged in the zone of the magnetic cell, which is twice as large as the crystal's primitive cell and folds its bands.", "Excitations within a partly filled d shell can absorb light far below this gap.", "The remaining notes are on the crystal's structure and ground state.", "r²SCAN+U can choose the wrong magnetic order, or give one to a crystal that really has none.", "With a U, an order of the d orbitals can distort a crystal far more than it really does."], "caution": "The crystal's structure or ground state is in some doubt; see the notes after the results.", "structure": {"cell": {"a": 6.097, "b": 6.099, "c": 6.099, "alpha": 102.13, "beta": 102.98, "gamma": 103.73}, "sites": [["Ca", "1a", 0, 0, 0], ["Co", "1a", 0.4586, 0.0072, 0.5389], ["Co", "1a", 0.5341, 0.4643, 0.9921], ["Co", "1a", 0.993, 0.5451, 0.4528], ["C", "1a", 0.0398, 0.5043, 0.9533], ["C", "1a", 0.4959, 0.5068, 0.4949], ["C", "1a", 0.4958, 0.9615, 0.0381], ["C", "1a", 0.9527, 0.0473, 0.4951], ["O", "1a", 0.0276, 0.6263, 0.8061], ["O", "1a", 0.0863, 0.912, 0.4891], ["O", "1a", 0.1827, 0.3816, 0.9748], ["O", "1a", 0.3616, 0.64, 0.4964], ["O", "1a", 0.3785, 0.9779, 0.1873], ["O", "1a", 0.4901, 0.0962, 0.9011], ["O", "1a", 0.4976, 0.3708, 0.6302], ["O", "1a", 0.6169, 0.8173, 0.0183], ["O", "1a", 0.6291, 0.5092, 0.3589], ["O", "1a", 0.8118, 0.0292, 0.622], ["O", "1a", 0.9027, 0.5081, 0.0864], ["O", "1a", 0.9663, 0.1936, 0.3721]], "relaxed_in": "r²SCAN+U (U = 2.3 eV on Co)", "starting_structure": "a calculated one from the Alexandria database"}, "values": {"band_gap_eV": 4.78, "gap_type": "indirect", "least_direct_gap_eV": 4.81, "sizes_of_the_largest_moments_within_atomic_spheres_μB": {"Co": 2.64}}, "ground_state": {"method": "r²SCAN+U", "program": "dft", "energy_above_hull_meV_per_atom": 23, "band_gap_eV": 3.63, "magnetic_order": "antiferromagnetic", "kind_of_order_is_decided_in_this_method": false}, "notes_on_the_results": {"notes": ["The remaining notes are on the crystal's structure and ground state.", "The crystal's relaxation began in space group R32 with 20 atoms in the primitive cell, and didn't keep that symmetry.", "The magnetic order is undecided, since the lowest states are too close to rank with confidence.", "The gap depends on the order: in r²SCAN+U and on the same k-points, another state, with a net moment of 3.0 μB per formula unit, has a gap that is 0.16 eV narrower."]}, "run_times": {"this_property": ["HSE06 single point with band energies (40 atoms, 18 k-points, bands at 8 k-points, spin-polarised): 6.0 min on 16 vCPUs (AMD EPYC)."]}}